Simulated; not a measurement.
{"formula": "NbNi12Sn3", "space_group": "P4/mmm", "property": "plasma frequency and Fermi velocity", "method": {"name": "r²SCAN", "program": "The DFT code and BoltzTraP2 26.3.1", "known_error": "In our tests on 28 metals, its plasma frequencies missed the measured ones by 13% in the median and were mostly too high, most of all in the magnets Fe and FeSn, at 1.7 and 2.6 times the measured."}, "notes": ["BoltzTraP2 interpolated the bands from 275 irreducible k-points. The sums over the Fermi surface are at 300 K, without spin–orbit coupling. The plasma frequency is Drude's, unscreened. All electrons are taken to have one mean free path λ, which isn't calculated. Correlations that make electrons heavier are left out."], "structure": {"cell": {"a": 3.681, "c": 14.659}, "sites": [["Nb", "1a", 0, 0, 0], ["Ni", "1c", 0.5, 0.5, 0], ["Ni", "1d", 0.5, 0.5, 0.5], ["Ni", "2h", 0.5, 0.5, 0.2466], ["Ni", "4i", 0, 0.5, 0.1197], ["Ni", "4i", 0, 0.5, 0.3738], ["Sn", "1b", 0, 0, 0.5], ["Sn", "2g", 0, 0, 0.2495]], "relaxed_in": "r²SCAN", "starting_structure": "a calculated one, made by putting other elements into a structure from the Materials Project or the Crystallography Open Database and relaxing it with the learned potential PET-OMat"}, "values": {"plasma_frequency_eV": 2.02, "rms_fermi_velocity_1e5_m_per_s": 2.95, "resistivity_times_mean_free_path_1e-16_ohm_m2": 36.7, "lowest_plasma_frequency_eV": 1.16, "highest_plasma_frequency_eV": 2.33, "resistivity_times_mean_free_path_along_best_axis_1e-16_ohm_m2": 27.3, "resistivity_times_mean_free_path_along_worst_axis_1e-16_ohm_m2": 117}, "ground_state": {"method": "r²SCAN", "program": "dft", "energy_above_hull_meV_per_atom": 0, "magnetic_order": "none"}, "notes_on_the_results": {"notes": ["The plasma frequency is 2.33 eV in the ab plane and 1.16 along c, with a root mean square of 2.02. On their own k-mesh, these sums have 0.22 states per eV and atom at the Fermi level.", "The resistivity times λ is 27.3 × 10⁻¹⁶ Ω m² in the ab plane and 117 along c, with a harmonic mean of 36.7."]}, "run_times": {"this_property": ["r²SCAN single point with band energies, 5 runs (16 atoms, 256 k-points): from 10 s (bands at 110 k-points) to 42 s (bands at 275 k-points) on 16 vCPUs, summing to 2.4 min.", "BoltzTraP2, band interpolation and Boltzmann transport, 3 runs (16 atoms, 11 bands): from 5 s (56 irreducible k-points) to 6 s (275 irreducible k-points) on 4 vCPUs (AMD EPYC), summing to 16 s.", "Together these used 39 vCPU-minutes."]}}